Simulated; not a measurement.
{"material": "amorphous Hf₀.₈Mg₀.₂O₁.₈ on monolayer MoS₂", "family": "amorphous insulators on monolayer channels", "design": {"channel": "MoS2", "host": "Hf", "guest": "Mg", "share": 0.2, "nitrogen": 0}, "what": "one periodic stack of amorphous Hf₀.₈Mg₀.₂O₁.₈ and monolayer MoS₂, with two interfaces", "formula": "Hf32Mg8Mo12H8O76S24", "method": "A stack is periodic, with one perfect trigonal prismatic sheet of 12 formula units between the two faces of a film of the insulator. The film was melted and quenched alone by the learned potential PET-MAD, with every mass set to 25 u, and four hydrogens on each face, which extra anions balance (two H₂O in an oxide). Restraints kept it within 21 Å, the anions apart, and each hydrogen on an anion near its face. That potential, with D3's dispersion, laid the sheet on the film and set the stack's height. Then r²SCAN+rVV10 relaxed its atoms for up to about eight steps at Γ, and r²SCAN at one other k-point lined up the sheet and the film's middle by the potentials at their atoms. The insulator's edges are medians over 6 cells of the glass alone, which PET-MAD quenched and r²SCAN relaxed. They are from PBE0 with 1/ε∞ of exact exchange, in one snapshot of PET-MAD's zero-point and 300 K vibrations. The sheet is cut from the 2H crystal, as r²SCAN+rVV10 relaxes that. Its edges are the free sheet's in HSE06, each moved as spin–orbit coupling moves r²SCAN's. The code is our DFT code, but for the crystal, the spin–orbit shifts and the glass's ε∞, which are VASP's.", "check_against_measurements": {"summary": "This method failed its check, against 20 barriers for holes by photoemission on MoS₂ and WS₂ of one or more layers. A change of insulator was 1.31 eV off (root mean square), where 0.5 was allowed and predicting no change gives 1.28. The values were 1.0 eV off, and the worst, one each of TiO₂ and ZnO, 2.5 eV. Three changes of channel on silica were 0.95 eV off, against 0.57. Six conduction edges by internal photoemission were from 0.4 eV too low to 1.4 eV too high. These figures are from before hydrogen was tethered to the anions in the melt. The channel's gap, which the barrier for electrons subtracts, is unchecked, as are the density, the permittivity and the bonds.", "properties": {}}, "caveats": ["The barriers rest on the dipoles of the film's faces, which the potential and the assumed amount of hydrogen set, and the standard errors leave that out. The potential feels no long-range field, and nothing keeps a film unpolarised. So a stack's barriers are for the film's middle, between faces whose own can differ by 2 eV. An insulator that is grown on a sheet may meet it quite differently, and its screening of the sheet's gap isn't included.", "A stack has a gap if r²SCAN gives it over 0.3 eV at its one k-point. The others are averaged in, and the mean is unsound if they are the majority.", "By our own rule, a cell is partly crystallised if its cations' strongest Bragg peak is over half a perfect crystal's. Glassy ones have 0.15 to 0.4 of it, and some lie between.", "The hybrid's gaps of these glasses can miss those of real films by about 2 eV either way. Silica's is 9.9 eV against a measured 8.9 (Afanas'ev and Stesmans, 2000).", "The quick quench leaves defects in some films, such as molecules of water, or silicon with under four anions."], "against_photoemission": "This very pair wasn't compared. In the check's HfO₂ on multilayer MoS₂, the barrier for holes is 0.19 eV above the median of 2 series of measurements (whose values span 0.2 eV). This design may miss by another amount.", "this_stack": {"electron_barrier_ev": 3.032, "hole_barrier_ev": 1.068, "r2scan_gap_at_one_k_point_ev": 2.086}, "mean_of_all_stacks": {"electron_barrier_ev": 2.757, "hole_barrier_ev": 1.343, "percent_with_a_gap": 100.0}, "partly_crystallised": false, "strongest_bragg_peak_of_the_cations": 0.295, "closest_pair_across_without_hydrogen": {"atoms": "S–Mg", "angstrom": 2.69}, "hydrogens_on_no_anion": 0, "oxygens_with_two_or_more_hydrogens": 1, "quench_ps": 14.1, "structure_from_learned_potential": {"lattice_angstrom": [[11.0, 0.0, 0.0], [-5.5, 9.526, 0.0], [0.0, 0.0, 24.374]], "sites_fractional": [["Mo", 0.1725, 0.6711, 0.0725], ["S", 0.8389, 0.3381, 0.0071], ["S", 0.838, 0.3383, 0.1333], ["Mo", 0.3397, 0.0044, 0.073], ["S", 0.0071, 0.6735, 0.0086], ["S", 0.0046, 0.6696, 0.1361], ["Mo", 0.1716, 0.1711, 0.0729], ["S", 0.8389, 0.8373, 0.0095], ["S", 0.8377, 0.838, 0.1365], ["Mo", 0.3391, 0.5058, 0.0728], ["S", 0.006, 0.1701, 0.0083], ["S", 0.0045, 0.1725, 0.136], ["Mo", 0.5054, 0.8367, 0.0725], ["S", 0.1738, 0.506, 0.0084], ["S", 0.171, 0.5041, 0.136], ["Mo", 0.5065, 0.338, 0.0723], ["S", 0.1725, 0.0044, 0.0096], ["S", 0.1745, 0.007, 0.1376], ["Mo", 0.6711, 0.6705, 0.0726], ["S", 0.3387, 0.3383, 0.0102], ["S", 0.3396, 0.3379, 0.1358], ["Mo", 0.8389, 0.0045, 0.0723], ["S", 0.5052, 0.6707, 0.0088], ["S", 0.5055, 0.6714, 0.1366], ["Mo", 0.6715, 0.1703, 0.0709], ["S", 0.339, 0.8377, 0.0089], ["S", 0.3391, 0.8369, 0.1364], ["Mo", 0.8381, 0.5054, 0.0711], ["S", 0.5036, 0.1703, 0.0082], ["S", 0.5076, 0.1723, 0.1359], ["Mo", 0.0055, 0.8381, 0.0734], ["S", 0.6709, 0.505, 0.008], ["S", 0.6727, 0.5044, 0.1361], ["Mo", 0.0061, 0.338, 0.0713], ["S", 0.6719, 0.0024, 0.0082], ["S", 0.6725, 0.0054, 0.1356], ["Hf", 0.0304, 0.9087, 0.4912], ["Mg", 0.2752, 0.1493, 0.2437], ["O", 0.8418, 0.5876, 0.5557], ["O", 0.1083, 0.3121, 0.4711], ["O", 0.6565, 0.3474, 0.4939], ["Hf", 0.6722, 0.7985, 0.5272], ["O", 0.9827, 0.5778, 0.3141], ["O", 0.3603, 0.0349, 0.2655], ["Hf", 0.6199, 0.3307, 0.4147], ["Hf", 0.3506, 0.4568, 0.4991], ["Mg", 0.7075, 0.5565, 0.499], ["O", 0.4994, 0.8258, 0.5451], ["Hf", 0.0073, 0.9675, 0.3372], ["Hf", 0.9536, 0.6693, 0.6216], ["O", 0.8717, 0.3216, 0.2483], ["O", 0.786, 0.2222, 0.5841], ["O", 0.8199, 0.6858, 0.6731], ["O", 0.551, 0.9396, 0.3782], ["O", 0.7257, 0.0098, 0.5318], ["Hf", 0.4285, 0.3252, 0.8171], ["O", 0.0689, 0.7578, 0.4545], ["O", 0.1827, 0.8524, 0.7887], ["Hf", 0.4397, 0.2112, 0.5276], ["Hf", 0.8306, 0.89, 0.6664], ["O", 0.4716, 0.5673, 0.7217], ["O", 0.9256, 0.2482, 0.8235], ["O", 0.644, 0.156, 0.3181], ["O", 0.4475, 0.2419, 0.3573], ["O", 0.0359, 0.0276, 0.6596], ["O", 0.8122, 0.7785, 0.4756], ["Hf", 0.2674, 0.4293, 0.7028], ["O", 0.5525, 0.8026, 0.6457], ["O", 0.3509, 0.3492, 0.2622], ["O", 0.0353, 0.2643, 0.595], ["Hf", 0.5504, 0.9723, 0.4713], ["O", 0.5057, 0.9481, 0.7496], ["Mg", 0.2327, 0.9059, 0.599], ["O", 0.2231, 0.9793, 0.368], ["O", 0.0291, 0.0158, 0.7738], ["O", 0.4203, 0.3202, 0.4594], ["O", 0.3031, 0.3014, 0.5511], ["O", 0.6512, 0.4501, 0.3028], ["Hf", 0.1365, 0.1475, 0.592], ["O", 0.0008, 0.8688, 0.8891], ["O", 0.3058, 0.6852, 0.7232], ["O", 0.0946, 0.104, 0.2762], ["O", 0.7851, 0.2524, 0.7433], ["Hf", 0.5182, 0.7742, 0.7238], ["O", 0.2269, 0.5024, 0.3184], ["Hf", 0.2692, 0.1535, 0.4135], ["O", 0.259, 0.5208, 0.6346], ["O", 0.9777, 0.2457, 0.3477], ["O", 0.1652, 0.6996, 0.5743], ["Hf", 0.1383, 0.6331, 0.489], ["O", 0.5101, 0.0673, 0.5375], ["Hf", 0.4358, 0.0282, 0.3445], ["O", 0.0519, 0.8654, 0.5683], ["O", 0.0788, 0.845, 0.2886], ["O", 0.7847, 0.8273, 0.5919], ["O", 0.5988, 0.1647, 0.6608], ["Hf", 0.8759, 0.2665, 0.6695], ["Hf", 0.0087, 0.8453, 0.8106], ["O", 0.2521, 0.3055, 0.3672], ["O", 0.9983, 0.0672, 0.5279], ["O", 0.2857, 0.2782, 0.6638], ["Mg", 0.78, 0.3884, 0.5606], ["O", 0.3498, 0.7948, 0.4554], ["O", 0.5183, 0.2083, 0.8163], ["Hf", 0.7727, 0.1104, 0.3648], ["O", 0.7702, 0.129, 0.445], ["Mg", 0.1528, 0.2993, 0.2911], ["O", 0.9786, 0.435, 0.5175], ["Hf", 0.6794, 0.5887, 0.7448], ["O", 0.9079, 0.7659, 0.3686], ["O", 0.5685, 0.3415, 0.5885], ["O", 0.3588, 0.0839, 0.7156], ["O", 0.5767, 0.3719, 0.7211], ["O", 0.2435, 0.0575, 0.4894], ["O", 0.3006, 0.8005, 0.341], ["O", 0.0542, 0.0396, 0.4155], ["O", 0.4904, 0.1077, 0.4294], ["O", 0.5741, 0.5184, 0.8154], ["O", 0.1273, 0.8081, 0.6694], ["O", 0.7783, 0.0493, 0.6605], ["Hf", 0.7171, 0.7371, 0.3943], ["O", 0.7962, 0.3534, 0.3846], ["Hf", 0.6099, 0.0222, 0.604], ["Hf", 0.8043, 0.4033, 0.3056], ["O", 0.3915, 0.8994, 0.6331], ["Mg", 0.0525, 0.2023, 0.7843], ["O", 0.8085, 0.9405, 0.35], ["O", 0.548, 0.5856, 0.5244], ["O", 0.9376, 0.4697, 0.6378], ["O", 0.2665, 0.5672, 0.5317], ["O", 0.8563, 0.6666, 0.786], ["O", 0.2591, 0.2913, 0.7698], ["O", 0.3375, 0.5334, 0.4251], ["O", 0.3144, 0.1071, 0.599], ["Hf", 0.4651, 0.253, 0.6549], ["Hf", 0.2819, 0.8591, 0.7218], ["Hf", 0.0918, 0.7368, 0.3645], ["O", 0.7124, 0.8007, 0.7384], ["O", 0.5369, 0.6453, 0.3461], ["Mg", 0.1843, 0.1026, 0.7188], ["Hf", 0.467, 0.4313, 0.3254], ["O", 0.658, 0.5334, 0.4154], ["O", 0.3207, 0.2829, 0.8835], ["Hf", 0.355, 0.712, 0.601], ["Hf", 0.9168, 0.2036, 0.5198], ["Hf", 0.4048, 0.7211, 0.3869], ["O", 0.0515, 0.309, 0.7142], ["Mg", 0.0899, 0.4657, 0.588], ["O", 0.1198, 0.5733, 0.4081], ["O", 0.5992, 0.8004, 0.4433], ["Hf", 0.5762, 0.1579, 0.7484], ["Hf", 0.1304, 0.3922, 0.3968], ["H", 0.8076, 0.232, 0.2325], ["H", 0.0113, 0.7691, 0.2662], ["H", 0.1818, 0.55, 0.3022], ["H", 0.2748, 0.9432, 0.2631], ["H", 0.3235, 0.2847, 0.9228], ["H", 0.9342, 0.8274, 0.9183], ["H", 0.8773, 0.2241, 0.858], ["H", 0.8633, 0.2566, 0.7933]]}, "structure_after_r2scan": {"lattice_angstrom": [[11.0, 0.0, 0.0], [-5.5, 9.526, 0.0], [0.0, 0.0, 24.374]], "sites_fractional": [["Mo", 0.202, 0.7467, 0.0774], ["S", 0.8687, 0.4133, 0.0132], ["S", 0.8692, 0.4163, 0.141], ["Mo", 0.3702, 0.08, 0.0778], ["S", 0.0358, 0.7481, 0.0136], ["S", 0.035, 0.7454, 0.1417], ["Mo", 0.2027, 0.2477, 0.0781], ["S", 0.8695, 0.9138, 0.0142], ["S", 0.8682, 0.9125, 0.1425], ["Mo", 0.3687, 0.5806, 0.0772], ["S", 0.0355, 0.2464, 0.014], ["S", 0.0363, 0.2484, 0.1425], ["Mo", 0.5354, 0.9129, 0.0774], ["S", 0.2013, 0.5798, 0.0133], ["S", 0.2022, 0.5803, 0.1417], ["Mo", 0.5355, 0.4134, 0.0774], ["S", 0.2022, 0.0799, 0.0143], ["S", 0.2047, 0.0813, 0.1421], ["Mo", 0.702, 0.7467, 0.0778], ["S", 0.3684, 0.4131, 0.0136], ["S", 0.37, 0.4159, 0.1412], ["Mo", 0.8696, 0.0802, 0.0785], ["S", 0.536, 0.747, 0.0133], ["S", 0.5348, 0.7462, 0.1417], ["Mo", 0.7027, 0.2476, 0.0779], ["S", 0.3691, 0.9135, 0.0133], ["S", 0.3689, 0.912, 0.1414], ["Mo", 0.8686, 0.5806, 0.0769], ["S", 0.5358, 0.2464, 0.0135], ["S", 0.5362, 0.2477, 0.1421], ["Mo", 0.0354, 0.9132, 0.0785], ["S", 0.7015, 0.5805, 0.0132], ["S", 0.7019, 0.5795, 0.1416], ["Mo", 0.0351, 0.4137, 0.0777], ["S", 0.7033, 0.0805, 0.014], ["S", 0.7014, 0.0795, 0.1417], ["Hf", 0.0204, 0.8855, 0.4899], ["Mg", 0.2654, 0.1247, 0.2498], ["O", 0.8354, 0.5658, 0.5527], ["O", 0.1005, 0.2881, 0.4692], ["O", 0.6463, 0.3249, 0.4918], ["Hf", 0.6621, 0.7749, 0.525], ["O", 0.9754, 0.5551, 0.3111], ["O", 0.3529, 0.011, 0.2644], ["Hf", 0.6098, 0.3076, 0.4129], ["Hf", 0.3403, 0.4334, 0.4974], ["Mg", 0.6973, 0.5334, 0.4972], ["O", 0.4893, 0.802, 0.5434], ["Hf", 0.9955, 0.9417, 0.3364], ["Hf", 0.9459, 0.6455, 0.6194], ["O", 0.856, 0.2907, 0.2459], ["O", 0.7762, 0.1992, 0.5818], ["O", 0.8104, 0.6621, 0.6702], ["O", 0.5418, 0.9174, 0.3767], ["O", 0.7147, 0.9859, 0.5296], ["Hf", 0.4274, 0.3078, 0.8145], ["O", 0.0596, 0.7356, 0.4523], ["O", 0.1748, 0.8272, 0.7878], ["Hf", 0.4298, 0.1881, 0.5259], ["Hf", 0.8218, 0.8671, 0.6638], ["O", 0.4636, 0.5461, 0.7215], ["O", 0.9195, 0.23, 0.8212], ["O", 0.636, 0.1372, 0.3186], ["O", 0.4357, 0.2191, 0.3559], ["O", 0.0271, 0.0038, 0.658], ["O", 0.8023, 0.7548, 0.4734], ["Hf", 0.2597, 0.4087, 0.7016], ["O", 0.5436, 0.7799, 0.644], ["O", 0.3406, 0.3257, 0.2611], ["O", 0.0246, 0.2407, 0.594], ["Hf", 0.5391, 0.9487, 0.4704], ["O", 0.4965, 0.9258, 0.7479], ["Mg", 0.2237, 0.8839, 0.5981], ["O", 0.213, 0.9584, 0.3664], ["O", 0.0235, 0.9955, 0.7728], ["O", 0.4097, 0.2976, 0.4579], ["O", 0.2929, 0.2789, 0.5497], ["O", 0.641, 0.4262, 0.3005], ["Hf", 0.127, 0.1248, 0.5904], ["O", 0.9913, 0.848, 0.888], ["O", 0.2975, 0.6633, 0.7199], ["O", 0.0818, 0.0808, 0.2762], ["O", 0.7772, 0.2288, 0.7412], ["Hf", 0.5103, 0.753, 0.7222], ["O", 0.2144, 0.4796, 0.3165], ["Hf", 0.2572, 0.1319, 0.4124], ["O", 0.2502, 0.4969, 0.6327], ["O", 0.9656, 0.2232, 0.3466], ["O", 0.1553, 0.6767, 0.5728], ["Hf", 0.1277, 0.6107, 0.4879], ["O", 0.5001, 0.0445, 0.536], ["Hf", 0.4263, 0.0055, 0.3444], ["O", 0.0439, 0.8435, 0.5665], ["O", 0.0719, 0.823, 0.2868], ["O", 0.7766, 0.8057, 0.5891], ["O", 0.5909, 0.1432, 0.6588], ["Hf", 0.868, 0.2437, 0.667], ["Hf", 0.0029, 0.8249, 0.8089], ["O", 0.2407, 0.283, 0.3654], ["O", 0.9887, 0.0446, 0.5263], ["O", 0.2772, 0.2569, 0.6626], ["Mg", 0.7706, 0.3655, 0.5582], ["O", 0.3405, 0.7724, 0.4539], ["O", 0.5127, 0.1866, 0.8145], ["Hf", 0.762, 0.0847, 0.3638], ["O", 0.7618, 0.109, 0.4433], ["Mg", 0.1394, 0.2767, 0.2898], ["O", 0.9701, 0.4109, 0.5154], ["Hf", 0.6724, 0.5691, 0.7422], ["O", 0.8965, 0.7402, 0.3661], ["O", 0.5593, 0.3196, 0.5867], ["O", 0.3502, 0.0609, 0.7138], ["O", 0.5655, 0.3493, 0.7201], ["O", 0.2325, 0.0358, 0.4881], ["O", 0.2916, 0.7794, 0.34], ["O", 0.0423, 0.0152, 0.4143], ["O", 0.4797, 0.085, 0.4282], ["O", 0.5728, 0.4997, 0.8139], ["O", 0.1176, 0.7853, 0.6681], ["O", 0.7706, 0.0269, 0.6579], ["Hf", 0.7062, 0.7133, 0.3927], ["O", 0.7894, 0.34, 0.3831], ["Hf", 0.5996, 0.999, 0.6027], ["Hf", 0.7949, 0.3811, 0.3036], ["O", 0.382, 0.877, 0.6315], ["Mg", 0.0451, 0.1822, 0.7826], ["O", 0.7977, 0.9159, 0.349], ["O", 0.5377, 0.5627, 0.5225], ["O", 0.9292, 0.447, 0.6354], ["O", 0.2576, 0.5454, 0.5297], ["O", 0.8509, 0.6495, 0.783], ["O", 0.2526, 0.273, 0.7698], ["O", 0.3282, 0.5096, 0.423], ["O", 0.3053, 0.085, 0.5976], ["Hf", 0.4557, 0.2308, 0.653], ["Hf", 0.2731, 0.8367, 0.72], ["Hf", 0.083, 0.7132, 0.3632], ["O", 0.705, 0.7797, 0.7358], ["O", 0.527, 0.6232, 0.3438], ["Mg", 0.1767, 0.082, 0.7171], ["Hf", 0.4577, 0.4099, 0.3244], ["O", 0.6433, 0.5089, 0.4127], ["O", 0.3379, 0.2765, 0.8859], ["Hf", 0.3457, 0.689, 0.5994], ["Hf", 0.9063, 0.1793, 0.5182], ["Hf", 0.3948, 0.6974, 0.3857], ["O", 0.0438, 0.2864, 0.7124], ["Mg", 0.0817, 0.442, 0.5858], ["O", 0.113, 0.5524, 0.4066], ["O", 0.588, 0.7762, 0.4413], ["Hf", 0.5681, 0.1353, 0.7463], ["Hf", 0.1199, 0.369, 0.3956], ["H", 0.7869, 0.1971, 0.2347], ["H", 0.0045, 0.7449, 0.265], ["H", 0.1674, 0.5272, 0.3018], ["H", 0.2679, 0.9185, 0.2625], ["H", 0.3517, 0.3232, 0.9205], ["H", 0.9227, 0.7921, 0.915], ["H", 0.8719, 0.2103, 0.8557], ["H", 0.8575, 0.2387, 0.7904]]}, "definitions": "The barrier for holes is the channel's valence edge less the insulator's, and that for electrons is the insulator's conduction edge less the channel's. By our own rule, the glass's valence edge passes over one filled level for every 20 anions, which in oxides usually puts it 0.2 to 0.7 eV under the highest, and with nitrogen can put it further. Its conduction edge passes over up to as many empty levels that are spread over fewer than ten atoms.", "run_times": ["r²SCAN and HSE06 on the channel in our DFT code, 2 runs (3 to 12 atoms): 8 to 30 s each on 16 vCPUs (AMD EPYC, Intel Xeon).", "melt, quench and vibrations of the glass with PET-MAD, 6 runs (98 atoms): 1,162 to 2,651 s each on 4 vCPUs (AMD EPYC, Intel Xeon).", "r²SCAN relaxation of the glass in our DFT code, 6 runs (98 atoms): 187 to 298 s each on 16 vCPUs (AMD EPYC).", "levels of the glass in our DFT code, once with HSE06 and twice with dielectric-dependent PBE0, 6 runs (98 atoms): 358 to 426 s each on 16 vCPUs (AMD EPYC).", "melt and quench of the film with PET-MAD, 16 runs (124 atoms): 1,850 to 2,844 s each on 4 vCPUs (AMD EPYC).", "relaxation of the sheet on the film with PET-MAD and D3, 16 runs (160 atoms): 450 to 684 s each on 4 vCPUs (AMD EPYC).", "r²SCAN+rVV10 relaxation of the stack in our DFT code, 16 runs (160 atoms): 81 to 270 s each on 16 vCPUs (AMD EPYC, Intel Xeon)."]}